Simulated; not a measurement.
{"formula": "CsNaAgCl3", "space_group": "P2_1/m", "property": "relaxed structure and formation energy", "method": {"name": "r²SCAN+rVV10", "program": "dft"}, "notes": ["A learned potential took the relaxation's first steps, and DFT finished it. No distortion of lower symmetry was looked for, except any that an order of spins or orbitals brings, so the crystal may be unstable against one.", "The hull is built from a list of measured and predicted phases of these elements, in the same method. Most of those were relaxed by a learned potential and then loosely by DFT, which in a few left the potential's cell as it was.", "In our tests the cohesive energies of 22 transition metals missed by 0.4 eV per atom on average, and a compound carries its elements' errors in proportion.", "A label such as Cl1 counts that element's sites, in the structure's order.", "The formation energy is relative to bcc Cs, bcc Na, fcc Ag and Cl₂ molecules.", "Our list of phases has no other structure of this formula, so none was compared.", "r²SCAN+rVV10 puts Cu's and Ag's filled d levels too high, so such a compound's gap is typically 1 to 2 eV too narrow, and can close."], "values": {"formation_energy_eV_per_atom": -1.679, "energy_above_hull_meV_per_atom": 49, "cohesive_energy_eV_per_atom": 3.18, "band_gap_eV": 3.13, "gap_is_direct": true, "least_direct_gap_eV": 3.13, "density_g_per_cm3": 3.63, "volume_Å3_per_atom": 28.25, "magnetic_order": "none", "dimensions_of_bonding": 3, "is_polar": false, "nearest_neighbours_Å": {"Ag–Cl": 2.54, "Na–Cl": 2.69, "Cs–Cl": 3.36}, "neighbours": {"Cs": "8 Cl (7 at 3.36 to 3.56 and 1 at 4.29 Å), 3 Ag (1 at 4.04 and 2 at 4.28 Å), 2 Cs at 4.31 Å and 1 Na at 4.31 Å [1 more Cl at 5.14 Å]", "Na": "6 Cl at 2.69 to 3.11 Å [NaCl₆ octahedron, uneven bonds, angles 79 to 102°]", "Ag": "5 Cl (4 at 2.54 to 2.75 and 1 at 3.36 Å) and 2 Ag at 3.14 Å [distorted AgCl₅ trigonal bipyramid]", "Cl1": "1 Ag at 2.54 Å, 2 Na at 2.89 Å and 3 Cs (2 at 3.48 and 1 at 3.54 Å)", "Cl2": "3 Na (1 at 2.69 and 2 at 2.76 Å), 1 Ag at 3.36 Å and 2 Cs at 3.36 Å", "Cl3": "3 Ag (2 at 2.59 and 1 at 2.75 Å), 1 Na at 3.11 Å and 3 Cs (2 at 3.56 and 1 at 4.29 Å)"}, "shortest_distances_of_other_pairs_Å": {"Na–Ag": 3.39, "Na–Na": 3.74}, "lowest_mixture_of_other_formulas": [{"formula": "CsAgCl2", "space_group": "Cmcm", "share_of_atoms": 0.667, "formation_energy_eV_per_atom": -1.518, "structure_is_from": "the Materials Project"}, {"formula": "NaCl", "space_group": "Fm-3m", "share_of_atoms": 0.333, "formation_energy_eV_per_atom": -2.147, "structure_is_from": "the Materials Project"}], "energy_above_that_mixture_meV_per_atom": 49}, "structure": {"cell": {"a": 8.59, "b": 4.306, "c": 9.824, "beta": 111.11}, "sites": [["Cs", "2e", 0.2375, 0.25, 0.2512], ["Na", "2e", 0.6689, 0.25, 0.1252], ["Ag", "2e", 0.1096, 0.25, 0.6092], ["Cl", "2e", 0.1031, 0.25, 0.8658], ["Cl", "2e", 0.5109, 0.25, 0.8339], ["Cl", "2e", 0.7701, 0.25, 0.4628]], "relaxed_in": "r²SCAN+rVV10", "before_relaxation": {"source": "a calculated one from the Alexandria database", "space_group": "P2_1/m", "cell": {"a": 8.957, "b": 4.353, "c": 10.207, "beta": 108.16}, "sites": [["Cs", "2e", 0.2159, 0.25, 0.2343], ["Na", "2e", 0.6552, 0.25, 0.1239], ["Ag", "2e", 0.1217, 0.25, 0.6138], ["Cl", "2e", 0.1148, 0.25, 0.8615], ["Cl", "2e", 0.5276, 0.25, 0.8413], ["Cl", "2e", 0.7882, 0.25, 0.4766]]}}, "notes_on_the_results": {"notes": ["Through its 6 Cl, Na shares faces with 2 Ag, edges with 4 Na, and corners with 2 Ag. Through its 5 Cl, Ag shares faces with 2 Na, edges with 2 Ag, and corners with 2 Na and 2 Ag (Ag–Cl–Ag 112°). That count leaves out Cs.", "Without a learned potential's first steps, DFT ends in a similar structure, which isn't clearly lower.", "No moments survive from a start with parallel spins.", "The band gap is direct, at Γ."], "on_the_method": {"known_error": "On compounds with a large volume per atom in our tests, it missed measured formation enthalpies by 0.06 eV per atom and volumes by 1.7% on average. Its competing phases and elements may have used any of our builds. Put on one zero, their energies agreed within 0.13 meV per atom in nine of ten, but about one magnetic run in fifty ended in another state."}}, "run_times": {"relaxation_and_ground_state": ["The learned potential PET-MAD, first guess at the structure, which DFT may not use (12 atoms): 12 s on 4 vCPUs (AMD EPYC).", "r²SCAN+rVV10 single point, 2 runs (12 atoms, spin-polarised): 23 s (24 k-points) and 32 s (32 k-points) on 4 vCPUs (Intel Xeon).", "r²SCAN+rVV10 single point, 2 runs (12 atoms, 120 k-points): 10 to 13 s each on 16 vCPUs (Intel Xeon).", "r²SCAN+rVV10 relaxation, 4 runs (12 atoms): from 7 s (24 k-points, 2 steps) to 25 s (32 k-points, 11 steps) on 16 vCPUs (Intel Xeon), summing to 54 s.", "r²SCAN+rVV10 single point with band energies (12 atoms, 32 k-points, bands at 72 k-points): 15 s on 16 vCPUs (Intel Xeon).", "r²SCAN+rVV10 single point with band energies (12 atoms, 32 k-points, bands at 11 k-points): 20 s on 4 vCPUs (Intel Xeon).", "Together these used 30 vCPU-minutes."]}}